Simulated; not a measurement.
{"step": "CHNH2* → CHNH* + H*", "face": "hexagonal MoSi₂(10-11)", "about": "Part of a network of reactions for the thermal atomic layer deposition of MoSi2 on itself. The slab was cut from the crystal at rev-vdW-DF2's lattice (a = 4.612, c = 6.600 Å), and is 6.8 Å thick, with its lowest 45% of atoms held and Si outermost. In rev-vdW-DF2 it had the lowest surface energy, by only 0.7%, of 24 endings of 6 low-index faces that aren't polar, each in its smallest cell, at chemical potentials midway between those of the film's equilibria with its two neighbouring solids. In rev-vdW-DF2's tests of this slab with Cl, CO and an adatom, a finer k-mesh than the energies' moved an energy of adsorption by up to 0.02 eV (1.5%), a wider cell (where the site was the same) by 0.02 eV (1.3%), and more held layers by 0.03 eV (2.0%), where the percentages are of those energies' mean size. The solid MoSi2 of a cycle's reactions is the usual form, against which this one's static energy is +0.028 eV an atom in rev-vdW-DF2. The film is taken to be this form of the crystal, though it may grow in another, or be amorphous.", "method": "Plane-wave PAW DFT in our DFT code. rev-vdW-DF2 made the structures and vibrations, from starts that learned potentials proposed, and r²SCAN+rVV10, optB88-vdW and RPBE are single points on those structures. optB88-vdW is close kin to rev-vdW-DF2, so their agreement shows little, and RPBE has no dispersion, so it binds large fragments too weakly. A star marks what is adsorbed. Each fragment is alone in its cell on a clean face, where a film that grows is crowded and rough. Energies are electronic, with no zero-point energy unless they say so. The slab is Mo18Si42, with its lowest 27 atoms held, in a cell of 1.07 nm² by 22.5 Å, with a dipole correction. Its k-mesh is 2×2 shifted for structures and 3×3 for energies, which are extrapolated from a Gaussian smearing of 0.2 eV. Each energy had a search for lower electronic states. rev-vdW-DF2's also tested for a magnet, and the other methods have spin only where it found one. Wavenumbers are with the slab held still, so by the reduced mass the stretch of a bond to one of its atoms is too low, by up to about half where that atom is much the lighter. Reactants and products are each at their lowest found, and apart, from runs that aren't among those timed here. Atoms count as bonded within 1.22 times the sum of their covalent radii plus 0.1 Å, and hollows of different stacking aren't told apart.", "search": "The learned potential PET-MAD began 18 scans and 40 guesses with the bonds half made, and refined the lowest, which it also tried at 24 other places. Another learned potential climbed from 32 copies of the lowest tops. DFT tried 2 of the lowest paths, and a lower one may exist. Moves between sites and conformers are taken to be faster than the step. One calculator jumped between all these structures, which is the likely cause of any warning on its trajectory's energy.", "known_errors": ["Against 15 barriers of small molecules on Ru, Rh, Ir and NiAl, derived from measurements (three are those of functionals that match molecular beams, one of them RPBE), the mean absolute error was 0.41 eV (46% of the mean size) in rev-vdW-DF2, 0.50 (55%) in r²SCAN+rVV10, 0.35 (39%) in optB88-vdW and 0.16 (18%) in RPBE. On average rev-vdW-DF2 put the 7 from the gas 0.56 eV (77%) too low, the 5 splittings on the surface 0.29 eV (31%) too low and the 3 recombinations 0.28 eV (22%) too high. In rev-vdW-DF2, 29 differences between them of over 0.2 eV (0.87 on average) were 58% off, and 86% had the right sign. So rev-vdW-DF2 missed our pass mark (0.2 eV and 25%, with differences under 50% off and 85% right in sign). RPBE met it. Trends between faces are barely tested. No measured case had a halogen, a precursor or a large ligand, or was on Mo or a silicide.", "A random 162 steps were searched again on PET-MAD alone, about three times as hard and from another seed. In rev-vdW-DF2 its top was over 0.1 eV lower (about 14% of a typical barrier) in 24, and that much higher in 11. Only 10 of the lower ones were converged saddles that lead to the products, and those were at most 0.5 eV lower.", "As a test of the program alone, VASP made r²SCAN+rVV10 single points on the same structures for 1099 steps of smaller fragments without spin. Its barriers differed from our DFT code's by a mean 0.004 eV (0.6% of their mean size), and by at most 0.03."], "outcome": "The top is a saddle that was converged on DFT's forces, with a negative curvature along its mode. DFT relaxations from its two sides gave the structures before and after it. Those could stop at 0.05 eV/Å, so either may be a shelf and no true minimum.", "top_above_the_reactants_eV": {"rev-vdW-DF2": 0.96, "r²SCAN+rVV10": 1.0, "optB88-vdW": 1.0, "RPBE": 1.08, "range": "0.12 eV, 12% of their mean size (0.04 eV without RPBE)"}, "reaction_energy_eV": {"rev-vdW-DF2": -0.64, "r²SCAN+rVV10": -0.66, "optB88-vdW": -0.69, "RPBE": -0.42, "range": "0.27 eV, 45% of their mean size (0.05 eV without RPBE)", "signs": "agree"}, "rates": {"about": "By transition-state theory, at kT/h over the highest in free energy of the top and the two sides, with no tunnelling, diffusion or count of equivalent paths. Where two fragments meet, a constant is per site, and is to be multiplied by both coverages. The adsorbate's atoms vibrate harmonically on a rigid slab, with imaginary modes and those under 50 cm⁻¹ raised to that, which understates the entropy of what is loosely bound.", "°C": [200, 300, 400], "forward": {"rev-vdW-DF2_zero_point_change_to_the_top_eV": -0.22, "rev-vdW-DF2_prefactor_over_the_top_at_300_°C_per_s": "6.6e+12", "log10_rate_constant_per_s": {"rev-vdW-DF2": [4.8, 6.3, 7.3], "r²SCAN+rVV10": [4.4, 5.9, 7.0], "optB88-vdW": [4.4, 5.9, 7.0], "RPBE": [3.5, 5.2, 6.4], "range": [1.3, 1.1, 0.9], "range_without_RPBE": [0.4, 0.4, 0.3]}}, "backward": {"rev-vdW-DF2_zero_point_change_to_the_top_eV": -0.07, "rev-vdW-DF2_prefactor_over_the_top_at_300_°C_per_s": "1.1e+13", "log10_rate_constant_per_s": {"rev-vdW-DF2": [-3.3, -0.4, 1.7], "r²SCAN+rVV10": [-3.9, -0.9, 1.2], "optB88-vdW": [-4.3, -1.2, 1.0], "RPBE": [-2.3, 0.4, 2.4], "range": [2.0, 1.6, 1.4], "range_without_RPBE": [1.0, 0.8, 0.7]}}}, "in_rev-vdW-DF2": {"apart": {"CHNH2*": "C to 1 Mo and 1 Si; N to 1 Si", "CHNH*": "C to 1 Mo and 1 Si; N to 1 Mo and 1 Si", "H*": "H to 1 Mo and 1 Si"}, "along_the_path": {"before": {"eV_against_the_top_on_the_structures_mesh": -0.69, "parting_N3–H4_Å": 1.03, "bonded": "C to 2 Si; N to 1 Si"}, "top": {"eV_against_the_top_on_the_structures_mesh": 0.0, "parting_N3–H4_Å": 1.43, "bonded": "C to 2 Si; N to 1 Si; H to 1 Mo"}, "after": {"eV_against_the_top_on_the_structures_mesh": -0.53, "parting_N3–H4_Å": 2.29, "bonded": "C to 1 Si; N to 1 Si; H to 1 Mo"}}, "at_the_top": {"bonds_to_the_slab_Å": {"C1–Si(s)": [1.91, 2.05], "N3–Si(s)": [1.85], "H4–Mo(s)": [1.95]}, "own_bonds_Å": {"C1–H2": 1.09, "C1–N3": 1.43, "N3–H5": 1.03}, "bader_charge_e": -1.57, "bader_charges_e": {"C1": -0.74, "H2": 0.06, "N3": -1.32, "H4": 0.04, "H5": 0.4}, "work_function_eV": {"clean": 5.07, "with_it": 4.52}, "d_band_centre_of_the_bonded_atoms_when_clean_eV": -0.28, "largest_move_of_a_slab_atom_Å": 0.29, "wavenumbers_cm-1": "1199i 294 327 395 493 591 638 789 840 1038 1061 1105 1265 3038 3364", "structure_Å": "C1 0.00 0.00 0.82; H2 0.61 -0.16 1.72; N3 -0.86 1.14 0.87; H4 -0.13 2.14 0.14; H5 -1.13 1.49 1.80; Si(s) 1.15 0.04 -0.87; Si(s) -0.86 -1.51 0.02; Si(s) -2.07 1.06 -0.53; Mo(s) 0.31 2.42 -1.74"}}, "run_times": ["a search for a fragment's poses with the learned potential PET-MAD (65 atoms): 173 s on 16 vCPUs (Intel Xeon).", "a search for a step's saddles with the learned potential PET-MAD (65 atoms): 1,415 s on 16 vCPUs (Intel Xeon).", "rev-vdW-DF2 search for a saddle and its ends in our DFT code, with the learned potential PET-MAD choosing the steps (65 atoms): 276 s on 16 vCPUs (AMD EPYC).", "rev-vdW-DF2 relaxation of a slab in our DFT code (60 atoms): 35 s on 16 vCPUs (Intel Xeon).", "rev-vdW-DF2 single point on a slab in our DFT code, with a search for lower electronic states, 3 runs (60 to 65 atoms): 17 to 202 s each on 16 vCPUs (AMD EPYC).", "r²SCAN+rVV10 single point on a slab in our DFT code, with a search for lower electronic states, 2 runs (60 to 65 atoms): 61 to 103 s each on 16 vCPUs (AMD EPYC, Intel Xeon).", "optB88-vdW single point on a slab in our DFT code, with a search for lower electronic states, 2 runs (60 to 65 atoms): 32 to 101 s each on 16 vCPUs (AMD EPYC, Intel Xeon).", "RPBE single point on a slab in our DFT code, with a search for lower electronic states, 2 runs (60 to 65 atoms): 34 to 40 s each on 16 vCPUs (Intel Xeon).", "searches for saddles and their ends with a learned potential, and not DFT (65 atoms): 25 s on one shared H100.", "rev-vdW-DF2 force constants of an adsorbate by finite differences in our DFT code (65 atoms): 452 s on 16 vCPUs (Intel Xeon)."]}